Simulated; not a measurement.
{"step": "cyclo[CH2CH2CH2CH2CH2CH]* → cyclo[CH2CH2CH2CH2CHCH]* + H*", "face": "RuAl(100)", "about": "Part of a network of reactions for the thermal atomic layer deposition of RuAl on itself. The slab was cut from the crystal at rev-vdW-DF2's lattice (a = 2.993 Å), and is 8.8 Å thick, with its lowest 57% of atoms held and Al outermost. In rev-vdW-DF2 it had the lowest surface energy of 8 endings of 5 low-index faces that aren't polar, each in its smallest cell, at chemical potentials midway between those of the film's equilibria with its two neighbouring solids. In rev-vdW-DF2's tests of this slab with Cl, CO and an adatom, a finer k-mesh than the energies' moved an energy of adsorption by up to 0.02 eV (0.9%), a wider cell (where the site was the same) by 0.02 eV (0.9%), and more held layers by 0.02 eV (1.2%), where the percentages are of those energies' mean size.", "method": "Plane-wave PAW DFT in our DFT code. rev-vdW-DF2 made the structures and vibrations, from starts that learned potentials proposed, and r²SCAN+rVV10, optB88-vdW and RPBE are single points on those structures. optB88-vdW is close kin to rev-vdW-DF2, so their agreement shows little, and RPBE has no dispersion, so it binds large fragments too weakly. A star marks what is adsorbed. Each fragment is alone in its cell on a clean face, where a film that grows is crowded and rough. Energies are electronic, with no zero-point energy unless they say so. The slab is Al48Ru36, with its lowest 48 atoms held, in a cell of 1.07 nm² by 27.5 Å, with a dipole correction. Its k-mesh is 2×2 shifted for structures and 3×3 for energies, which are extrapolated from a Gaussian smearing of 0.2 eV. Each energy had a search for lower electronic states. rev-vdW-DF2's also tested for a magnet, and the other methods have spin only where it found one. Wavenumbers are with the slab held still, so by the reduced mass the stretch of a bond to one of its atoms is too low, by up to about half where that atom is much the lighter. Reactants and products are each at their lowest found, and apart, from runs that aren't among those timed here. Atoms count as bonded within 1.22 times the sum of their covalent radii plus 0.1 Å, and hollows of different stacking aren't told apart.", "search": "The learned potential PET-MAD began 18 scans and 40 guesses with the bonds half made, and refined the lowest, which it also tried at 24 other places. Another learned potential climbed from 32 copies of the lowest tops. DFT tried 3 of the lowest paths, and a lower one may exist. Moves between sites and conformers are taken to be faster than the step. One calculator jumped between all these structures, which is the likely cause of any warning on its trajectory's energy.", "known_errors": ["Against 15 barriers of small molecules on Ru, Rh, Ir and NiAl, derived from measurements (three are those of functionals that match molecular beams, one of them RPBE), the mean absolute error was 0.41 eV (46% of the mean size) in rev-vdW-DF2, 0.50 (55%) in r²SCAN+rVV10, 0.35 (39%) in optB88-vdW and 0.16 (18%) in RPBE. On average rev-vdW-DF2 put the 7 from the gas 0.56 eV (77%) too low, the 5 splittings on the surface 0.29 eV (31%) too low and the 3 recombinations 0.28 eV (22%) too high. In rev-vdW-DF2, 29 differences between them of over 0.2 eV (0.87 on average) were 58% off, and 86% had the right sign. So rev-vdW-DF2 missed our pass mark (0.2 eV and 25%, with differences under 50% off and 85% right in sign). RPBE met it. Trends between faces are barely tested. No measured case had a halogen, a precursor or a large ligand, or was on Mo or a silicide.", "A random 162 steps were searched again on PET-MAD alone, about three times as hard and from another seed. In rev-vdW-DF2 its top was over 0.1 eV lower (about 14% of a typical barrier) in 24, and that much higher in 11. Only 10 of the lower ones were converged saddles that lead to the products, and those were at most 0.5 eV lower.", "As a test of the program alone, VASP made r²SCAN+rVV10 single points on the same structures for 1099 steps of smaller fragments without spin. Its barriers differed from our DFT code's by a mean 0.004 eV (0.6% of their mean size), and by at most 0.03."], "outcome": "The top is a saddle that was converged on DFT's forces, with a negative curvature along its mode. DFT relaxations from its two sides gave the structures before and after it. Those could stop at 0.05 eV/Å, so either may be a shelf and no true minimum.", "top_above_the_reactants_eV": {"rev-vdW-DF2": 1.16, "r²SCAN+rVV10": 1.27, "optB88-vdW": 1.15, "RPBE": 1.23, "range": "0.12 eV, 10% of their mean size (0.12 eV without RPBE)"}, "reaction_energy_eV": {"rev-vdW-DF2": 0.52, "r²SCAN+rVV10": 0.8, "optB88-vdW": 0.43, "RPBE": 0.65, "range": "0.37 eV, 62% of their mean size (0.37 eV without RPBE)", "signs": "agree"}, "rates": {"about": "By transition-state theory, at kT/h over the highest in free energy of the top and the two sides, with no tunnelling, diffusion or count of equivalent paths. Where two fragments meet, a constant is per site, and is to be multiplied by both coverages. The adsorbate's atoms vibrate harmonically on a rigid slab, with imaginary modes and those under 50 cm⁻¹ raised to that, which understates the entropy of what is loosely bound.", "°C": [200, 300, 400], "forward": {"rev-vdW-DF2_zero_point_change_to_the_top_eV": -0.15, "rev-vdW-DF2_prefactor_over_the_top_at_300_°C_per_s": "7.6e+12", "log10_rate_constant_per_s": {"rev-vdW-DF2": [2.0, 4.0, 5.4], "r²SCAN+rVV10": [0.9, 3.1, 4.6], "optB88-vdW": [2.1, 4.1, 5.5], "RPBE": [1.3, 3.4, 4.9], "range": [1.2, 1.0, 0.9], "range_without_RPBE": [1.2, 1.0, 0.9]}}, "backward": {"rev-vdW-DF2_zero_point_change_to_the_top_eV": 0.02, "rev-vdW-DF2_prefactor_over_the_top_at_300_°C_per_s": "3.1e+13", "log10_rate_constant_per_s": {"rev-vdW-DF2": [6.3, 7.6, 8.5], "r²SCAN+rVV10": [8.2, 9.2, 9.9], "optB88-vdW": [5.5, 6.9, 8.0], "RPBE": [7.0, 8.2, 9.0], "range": [2.7, 2.3, 1.9], "range_without_RPBE": [2.7, 2.3, 1.9]}}}, "in_rev-vdW-DF2": {"apart": {"cyclo[CH2CH2CH2CH2CH2CH]*": "C to 1 Al", "cyclo[CH2CH2CH2CH2CHCH]*": "C to 1 Al (×2)", "H*": "H to 1 Al"}, "along_the_path": {"before": {"eV_against_the_top_on_the_structures_mesh": -1.15, "parting_C15–H16_Å": 1.12, "bonded": "C to 1 Al"}, "top": {"eV_against_the_top_on_the_structures_mesh": 0.0, "parting_C15–H16_Å": 1.88, "bonded": "C to 1 Al; H to 1 Al"}, "after": {"eV_against_the_top_on_the_structures_mesh": -0.32, "parting_C15–H16_Å": 3.77, "bonded": "H to 1 Al"}}, "at_the_top": {"bonds_to_the_slab_Å": {"C1–Al(s)": [2.37], "H16–Al(s)": [1.66]}, "own_bonds_Å": {"C1–C3": 1.52, "C3–C6": 1.53, "C6–C9": 1.53, "C9–C12": 1.53, "C1–C15": 1.39, "C12–C15": 1.5}, "bader_charge_e": -0.89, "bader_charges_e": {"C1": -0.33, "C3": 0.05, "C6": 0.05, "C9": 0.05, "C12": 0.06, "C15": -0.01}, "work_function_eV": {"clean": 3.36, "with_it": 3.12}, "largest_move_of_a_slab_atom_Å": 0.2, "wavenumbers_cm-1": "413i 38 55 82 94 156 209 268 312 420 450 482 587 679 743 799 808 862 878 895 945 998 1019 1045 1060 1085 1130 1177 1220 1251 1288 1305 1317 1331 1342 1376 1406 1434 1440 1462 1596 2711 2863 2904 2919 2925 2963 2966 2974 2984 3044", "structure_Å": "C1 0.00 0.00 2.51; H2 -0.15 1.05 2.22; C3 1.38 -0.40 2.98; H4 1.86 -1.09 2.24; H5 2.05 0.48 3.01; C6 1.38 -1.14 4.32; H7 2.38 -1.55 4.52; H8 1.15 -0.42 5.14; C9 0.32 -2.24 4.32; H10 0.52 -2.94 3.48; H11 0.35 -2.83 5.25; C12 -1.07 -1.63 4.13; H13 -1.32 -1.03 5.04; H14 -1.85 -2.40 4.04; C15 -1.12 -0.66 2.98; H16 -1.62 -2.08 1.84; H17 -2.10 -0.23 2.76; Al(s) -0.09 0.13 0.14; Al(s) -1.74 -2.32 0.20"}}, "run_times": ["a search for a fragment's poses with the learned potential PET-MAD (101 atoms): 565 s on 16 vCPUs (AMD EPYC).", "a search for a step's saddles with the learned potential PET-MAD (101 atoms): 1,250 s on 16 vCPUs (AMD EPYC).", "rev-vdW-DF2 search for a saddle and its ends in our DFT code, with the learned potential PET-MAD choosing the steps (101 atoms): 1,005 s on 16 vCPUs (AMD EPYC).", "rev-vdW-DF2 relaxation of a slab in our DFT code (84 atoms): 28 s on 16 vCPUs (AMD EPYC).", "rev-vdW-DF2 single point on a slab in our DFT code, with a search for lower electronic states, 3 runs (84 to 101 atoms): 16 to 391 s each on 16 vCPUs (AMD EPYC).", "r²SCAN+rVV10 single point on a slab in our DFT code, with a search for lower electronic states, 2 runs (84 to 101 atoms): 105 to 199 s each on 16 vCPUs (AMD EPYC).", "optB88-vdW single point on a slab in our DFT code, with a search for lower electronic states, 2 runs (84 to 101 atoms): 30 to 64 s each on 16 vCPUs (AMD EPYC).", "RPBE single point on a slab in our DFT code, with a search for lower electronic states, 2 runs (84 to 101 atoms): 25 to 54 s each on 16 vCPUs (AMD EPYC).", "searches for saddles and their ends with a learned potential, and not DFT (101 atoms): 7 s on one shared H100.", "rev-vdW-DF2 force constants of an adsorbate by finite differences in our DFT code, 3 runs (101 atoms): 497 to 635 s each on 16 vCPUs (AMD EPYC)."]}